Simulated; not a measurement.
{"material": "amorphous Ga₀.₉Ba₀.₁O₁.₄₅ on 4H-SiC", "family": "amorphous insulators on GaN and silicon carbide", "design": {"channel": "4H-SiC", "host": "Ga", "guest": "Ba", "share": 0.1, "nitrogen": 0}, "what": "one cell of amorphous Ga₀.₉Ba₀.₁O₁.₄₅", "formula": "Ba5Ga44O71", "method": "Quenched from the melt with the learned potential PET-MAD, which also gave the vibrations, and relaxed with its cell in r²SCAN (our DFT code). The gap with vibrations is from one snapshot, so its difference from the gap at rest is noisy. A gap is at Γ. It passes over one filled level for every 20 anions, and up to as many empty ones that are spread over fewer than ten atoms. The optical permittivity is from r²SCAN in VASP.", "check_against_measurements": {"summary": "Barriers for holes were compared with 18 photoemission values from three groups, mostly of simple oxides on GaN. A change of insulator within one group's values was 0.63 eV off, against 1.03 eV for predicting no change, but among the metal oxides alone it was hardly better than predicting no change. Barriers for electrons failed the same check (1.6 eV off, no better than no change), and oxynitrides, the interface's own dipole and the other properties are unchecked.", "properties": {"barrier for holes": {"bar": "missed, with an error in a change of 0.63 eV, where 0.5 was allowed and predicting no change gives 1.03", "least_change_taken_as_resolved": "0.65 eV"}}, "failed": {"barrier for electrons": "an error in a change of 1.63 eV, against a bar of 0.50 and 1.60 for predicting no change"}}, "known_limit": "Against 12 measured cases on GaN and SiC, ten of this method's conduction edges were within about 0.8 eV, as often high as low. MgO's was about 3 eV too low, and that of an oxide of Al and Ti 1.5 eV too high. So a change in the barrier for electrons between insulators was no better than predicting none.", "caveats": ["By our own rule, a cell is partly crystallised if its cations' strongest Bragg peak is over half a perfect crystal's. Glassy ones have 0.15 to 0.4 of it, and some lie between.", "The hybrid's gaps of these glasses can miss those of real films by about 2 eV either way. Silica's is 9.9 eV against a measured 8.9 (Afanas'ev and Stesmans, 2000), and MgO's barriers on GaN are 2.3 eV for holes and 0.1 for electrons, against a measured 1.2 and 2.8 (Supardan and colleagues, 2019)."], "quench_ps": 14.1, "partly_crystallised": false, "density_g_cm3": 4.835, "optical_permittivity_zz": 3.282, "gap_ev": {"r2scan": 2.827, "hse06": 3.951, "dielectric_dependent_pbe0": 5.225, "dielectric_dependent_pbe0_with_vibrations": 4.909}, "cations": {"Ba": {"anions_around": 6.8, "median_bond_angstrom": 2.81}, "Ga": {"anions_around": 4.364, "median_bond_angstrom": 1.872}}, "largest_force_left_ev_angstrom": 0.046, "structure_from_learned_potential": {"lattice_angstrom": [[11.959, 0.0, 0.0], [0.0, 11.959, 0.0], [0.0, 0.0, 11.959]], "sites_fractional": [["O", 0.4479, 0.3421, 0.3832], ["O", 0.8355, 0.5991, 0.4707], ["O", 0.4581, 0.0923, 0.0034], ["O", 0.1622, 0.2877, 0.4526], ["O", 0.9781, 0.6919, 0.766], ["O", 0.5147, 0.6043, 0.8628], ["O", 0.1385, 0.3044, 0.699], ["Ga", 0.8303, 0.7261, 0.8032], ["Ga", 0.0749, 0.2789, 0.1017], ["O", 0.1367, 0.9667, 0.2653], ["O", 0.7305, 0.0452, 0.1451], ["O", 0.0679, 0.0837, 0.7334], ["O", 0.5752, 0.7514, 0.496], ["O", 0.6486, 0.981, 0.9159], ["Ga", 0.4356, 0.6803, 0.4725], ["O", 0.796, 0.0235, 0.7215], ["Ga", 0.7255, 0.0164, 0.2955], ["Ga", 0.7078, 0.2491, 0.438], ["Ga", 0.3142, 0.0874, 0.9551], ["Ga", 0.2047, 0.1063, 0.2262], ["O", 0.3512, 0.7152, 0.5889], ["Ga", 0.4175, 0.4912, 0.852], ["Ga", 0.173, 0.334, 0.8527], ["Ga", 0.8695, 0.3844, 0.2121], ["Ga", 0.7026, 0.5998, 0.1801], ["Ga", 0.0773, 0.5963, 0.8469], ["Ga", 0.2039, 0.0162, 0.7146], ["O", 0.3166, 0.7264, 0.9081], ["O", 0.9667, 0.7797, 0.3227], ["Ga", 0.7883, 0.9816, 0.8664], ["Ga", 0.0861, 0.7055, 0.3949], ["Ga", 0.2412, 0.8419, 0.8533], ["O", 0.9081, 0.2662, 0.7687], ["O", 0.0654, 0.2543, 0.9426], ["Ga", 0.5942, 0.3837, 0.1305], ["Ga", 0.9902, 0.1572, 0.8424], ["Ba", 0.5501, 0.8895, 0.0778], ["O", 0.3265, 0.1614, 0.2933], ["O", 0.572, 0.15, 0.773], ["O", 0.8776, 0.0126, 0.3345], ["Ga", 0.9099, 0.4702, 0.473], ["O", 0.8564, 0.8437, 0.9007], ["Ga", 0.6362, 0.6002, 0.95], ["O", 0.8637, 0.4132, 0.6169], ["O", 0.6701, 0.3704, 0.7483], ["Ba", 0.4437, 0.109, 0.4671], ["O", 0.7168, 0.7073, 0.2932], ["O", 0.049, 0.4694, 0.5462], ["O", 0.5905, 0.9752, 0.5891], ["Ga", 0.3432, 0.312, 0.2538], ["Ga", 0.9784, 0.9068, 0.968], ["O", 0.4463, 0.3368, 0.1292], ["Ga", 0.1619, 0.9099, 0.1127], ["Ba", 0.8423, 0.4072, 0.9403], ["O", 0.0365, 0.4224, 0.1464], ["O", 0.0795, 0.5546, 0.3493], ["O", 0.7104, 0.3066, 0.2037], ["O", 0.2588, 0.5965, 0.1569], ["Ga", 0.5646, 0.4467, 0.3715], ["O", 0.8333, 0.525, 0.1763], ["O", 0.4737, 0.3486, 0.8872], ["Ga", 0.3085, 0.7162, 0.2514], ["Ga", 0.3011, 0.5877, 0.6483], ["O", 0.1279, 0.8796, 0.9537], ["O", 0.9019, 0.2638, 0.1134], ["O", 0.037, 0.763, 0.5288], ["O", 0.2821, 0.4873, 0.5287], ["Ga", 0.0096, 0.3944, 0.6805], ["Ba", 0.9351, 0.9712, 0.5573], ["O", 0.4711, 0.2862, 0.6102], ["O", 0.4505, 0.7183, 0.3183], ["O", 0.6945, 0.2199, 0.9765], ["O", 0.277, 0.8062, 0.1263], ["O", 0.4066, 0.4889, 0.6983], ["Ga", 0.5969, 0.7859, 0.3458], ["O", 0.0949, 0.6379, 0.9879], ["O", 0.6464, 0.6934, 0.0712], ["Ga", 0.9809, 0.9278, 0.2663], ["O", 0.5007, 0.5345, 0.4849], ["Ga", 0.7629, 0.1874, 0.11], ["O", 0.1756, 0.6245, 0.7258], ["O", 0.7655, 0.602, 0.8602], ["Ga", 0.2351, 0.6784, 0.0266], ["O", 0.2382, 0.2886, 0.1112], ["O", 0.2443, 0.4225, 0.3008], ["O", 0.9152, 0.3503, 0.3633], ["Ga", 0.5323, 0.299, 0.7517], ["O", 0.2762, 0.4444, 0.9164], ["Ga", 0.5873, 0.1232, 0.9278], ["O", 0.2991, 0.9872, 0.8356], ["O", 0.5979, 0.9247, 0.2921], ["Ga", 0.0301, 0.2391, 0.3795], ["O", 0.2852, 0.2234, 0.8906], ["Ga", 0.1667, 0.4447, 0.4405], ["O", 0.9192, 0.0491, 0.9292], ["O", 0.6545, 0.465, 0.0204], ["O", 0.2474, 0.0891, 0.5901], ["O", 0.6553, 0.1296, 0.374], ["O", 0.0751, 0.1922, 0.2392], ["O", 0.0434, 0.4504, 0.823], ["O", 0.1673, 0.8616, 0.717], ["Ga", 0.4138, 0.4073, 0.5389], ["Ga", 0.138, 0.1981, 0.583], ["Ga", 0.3523, 0.3206, 0.0009], ["Ga", 0.1463, 0.5027, 0.2123], ["O", 0.0002, 0.8945, 0.1175], ["Ba", 0.665, 0.5632, 0.6417], ["O", 0.2259, 0.0491, 0.0791], ["O", 0.2313, 0.7359, 0.3757], ["Ga", 0.6699, 0.8455, 0.5789], ["O", 0.0022, 0.1631, 0.5092], ["O", 0.7762, 0.8511, 0.4673], ["Ga", 0.8352, 0.729, 0.3939], ["Ga", 0.7847, 0.2974, 0.6818], ["Ga", 0.6628, 0.078, 0.6705], ["O", 0.5858, 0.5054, 0.2349], ["O", 0.6885, 0.3952, 0.4478], ["Ga", 0.0901, 0.738, 0.6633], ["O", 0.734, 0.7687, 0.6933], ["O", 0.7327, 0.1931, 0.5826]]}, "structure_after_r2scan": {"lattice_angstrom": [[11.391, 0.299, -0.049], [0.299, 11.969, -0.239], [-0.049, -0.239, 12.333]], "sites_fractional": [["O", 0.489, 0.3303, 0.3465], ["O", 0.8295, 0.596, 0.4673], ["O", 0.4392, 0.1373, 0.0021], ["O", 0.1763, 0.2708, 0.4488], ["O", 0.9823, 0.702, 0.7684], ["O", 0.4789, 0.6088, 0.8951], ["O", 0.1336, 0.2996, 0.6936], ["Ga", 0.8223, 0.7359, 0.802], ["Ga", 0.0727, 0.2707, 0.1027], ["O", 0.1523, 0.9614, 0.2603], ["O", 0.7284, 0.0658, 0.1696], ["O", 0.0576, 0.0787, 0.7535], ["O", 0.5594, 0.7712, 0.4854], ["O", 0.6376, 0.0327, 0.9261], ["Ga", 0.4299, 0.6754, 0.4512], ["O", 0.7924, 0.0151, 0.7281], ["Ga", 0.7259, 0.0352, 0.3154], ["Ga", 0.6601, 0.2583, 0.4911], ["Ga", 0.3017, 0.0817, 0.9495], ["Ga", 0.22, 0.1047, 0.2117], ["O", 0.3919, 0.6705, 0.5954], ["Ga", 0.4072, 0.4808, 0.8766], ["Ga", 0.1635, 0.3293, 0.8497], ["Ga", 0.8778, 0.3949, 0.2193], ["Ga", 0.6991, 0.6135, 0.1707], ["Ga", 0.0963, 0.6051, 0.8432], ["Ga", 0.2009, 0.0116, 0.7238], ["O", 0.2442, 0.6847, 0.8889], ["O", 0.984, 0.7745, 0.3249], ["Ga", 0.7771, 0.9973, 0.8701], ["Ga", 0.1067, 0.6968, 0.3988], ["Ga", 0.2219, 0.8316, 0.855], ["O", 0.8611, 0.262, 0.8224], ["O", 0.0575, 0.2625, 0.9469], ["Ga", 0.5988, 0.3916, 0.1046], ["Ga", 0.9752, 0.1596, 0.8588], ["Ba", 0.5683, 0.9309, 0.0886], ["O", 0.3542, 0.147, 0.275], ["O", 0.5609, 0.1769, 0.7658], ["O", 0.8849, 0.0132, 0.3473], ["Ga", 0.8816, 0.4508, 0.4773], ["O", 0.833, 0.8518, 0.9079], ["Ga", 0.6265, 0.6168, 0.9495], ["O", 0.8718, 0.4095, 0.6297], ["O", 0.6519, 0.3982, 0.7336], ["Ba", 0.438, 0.0643, 0.4517], ["O", 0.7283, 0.7192, 0.2859], ["O", 0.0448, 0.4674, 0.5292], ["O", 0.5883, 0.9854, 0.5943], ["Ga", 0.3691, 0.2955, 0.2382], ["Ga", 0.9576, 0.9085, 0.9834], ["O", 0.4435, 0.3502, 0.1178], ["Ga", 0.1583, 0.9037, 0.1113], ["Ba", 0.8843, 0.4545, 0.9663], ["O", 0.0445, 0.4186, 0.149], ["O", 0.0991, 0.5508, 0.3478], ["O", 0.7098, 0.3342, 0.2213], ["O", 0.2624, 0.5812, 0.1538], ["Ga", 0.6125, 0.4338, 0.3335], ["O", 0.8407, 0.5354, 0.1808], ["O", 0.4785, 0.3351, 0.8921], ["Ga", 0.3237, 0.7029, 0.2371], ["Ga", 0.3166, 0.5549, 0.6432], ["O", 0.1132, 0.874, 0.9591], ["O", 0.8997, 0.2709, 0.1168], ["O", 0.0498, 0.7603, 0.5253], ["O", 0.2948, 0.4587, 0.523], ["Ga", 0.0308, 0.4219, 0.667], ["Ba", 0.935, 0.9778, 0.5647], ["O", 0.5097, 0.2966, 0.5656], ["O", 0.4652, 0.7262, 0.2995], ["O", 0.6598, 0.2555, 0.0221], ["O", 0.2658, 0.7827, 0.1173], ["O", 0.4007, 0.452, 0.7253], ["Ga", 0.6021, 0.798, 0.3436], ["O", 0.0604, 0.6169, 0.9895], ["O", 0.6428, 0.7145, 0.0689], ["Ga", 0.9903, 0.9229, 0.2752], ["O", 0.5116, 0.5304, 0.443], ["Ga", 0.7583, 0.2029, 0.1293], ["O", 0.1711, 0.5981, 0.697], ["O", 0.7529, 0.6171, 0.8541], ["Ga", 0.204, 0.6582, 0.0341], ["O", 0.2406, 0.2561, 0.1072], ["O", 0.2588, 0.3989, 0.3002], ["O", 0.9347, 0.3542, 0.3574], ["Ga", 0.5154, 0.3251, 0.728], ["O", 0.2661, 0.4286, 0.9311], ["Ga", 0.5687, 0.1789, 0.9216], ["O", 0.2984, 0.9666, 0.8437], ["O", 0.5968, 0.9414, 0.3041], ["Ga", 0.0343, 0.2257, 0.3766], ["O", 0.2723, 0.2092, 0.8738], ["Ga", 0.1685, 0.4285, 0.4336], ["O", 0.9086, 0.0543, 0.946], ["O", 0.6678, 0.4873, 0.0182], ["O", 0.2473, 0.0756, 0.6016], ["O", 0.647, 0.1377, 0.404], ["O", 0.0778, 0.1831, 0.2363], ["O", 0.0521, 0.4586, 0.8129], ["O", 0.1661, 0.8539, 0.7156], ["Ga", 0.4349, 0.4001, 0.4736], ["Ga", 0.1442, 0.1962, 0.5776], ["Ga", 0.3537, 0.2944, 0.9974], ["Ga", 0.1608, 0.4884, 0.2176], ["O", 0.9902, 0.8946, 0.1267], ["Ba", 0.6453, 0.5772, 0.6292], ["O", 0.2376, 0.0289, 0.0747], ["O", 0.2662, 0.7104, 0.3781], ["Ga", 0.6666, 0.8495, 0.5755], ["O", 0.007, 0.1579, 0.5039], ["O", 0.7814, 0.8472, 0.4709], ["Ga", 0.8453, 0.7227, 0.3935], ["Ga", 0.7846, 0.3122, 0.7063], ["Ga", 0.6604, 0.0889, 0.6772], ["O", 0.5836, 0.5197, 0.2175], ["O", 0.7132, 0.3943, 0.4515], ["Ga", 0.0907, 0.7293, 0.6587], ["O", 0.7245, 0.7719, 0.6894], ["O", 0.7424, 0.1988, 0.607]]}, "run_times": ["r²SCAN and HSE06 on the channel's crystal in our DFT code (8 atoms): 8 s on 16 vCPUs (Intel Xeon).", "melt, quench and vibrations of the glass with PET-MAD, 6 runs (120 atoms): 2,354 to 5,674 s each on 4 vCPUs (AMD EPYC).", "r²SCAN relaxation of the glass in our DFT code, 6 runs (120 atoms): 189 to 920 s each on 16 vCPUs (AMD EPYC, Intel Xeon).", "levels of the glass in our DFT code, once with HSE06 and twice with dielectric-dependent PBE0, 6 runs (120 atoms): 683 to 1,660 s each on 16 vCPUs (Intel Xeon).", "melt and quench of the insulator on the channel with PET-MAD, 10 runs (295 atoms): 1,328 to 2,209 s each on 16 vCPUs (AMD EPYC).", "r²SCAN relaxation of the stack in our DFT code, 10 runs (391 atoms): 235 to 447 s each on 16 vCPUs (Intel Xeon)."]}